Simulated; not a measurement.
{"formula": "Y2PtSi3", "space_group": "P6/mmm", "property": "Bader charges", "method": {"name": "r²SCAN, with Bader's analysis of the density", "program": "our DFT code", "known_error": "In our tests on over 100 crystals, our DFT code's and VASP's mean charges of an element differed by 0.01 e in the median, and by about 0.3 e at most, in perchlorates, where our DFT code's match a calculation with all the electrons."}, "notes": ["Sites are numbered by element in the order of the structure's list, and are given only where an element's atoms differ by 0.05 e or more.", "A Bader charge is not an oxidation state: in a salt it's usually smaller, and in an alloy it also counts how the atoms share the space.", "Our own script averages the atoms' charges, and gives any maximum of the density on a bond between two like atoms of a non-metal or metalloid to those atoms.", "Electrons between the atoms, as in an electride, count as an atom's unless the density has a maximum there.", "The values leave out spin–orbit coupling."], "caution": "The crystal's structure or ground state is in some doubt; see the notes after the results.", "structure": {"cell": {"a": 8.099, "c": 4.12}, "sites": [["Y", "1a", 0, 0, 0], ["Y", "3f", 0.5, 0, 0], ["Pt", "2d", "1/3", "2/3", 0.5], ["Si", "6m", 0.166, 0.332, 0.5]], "relaxed_in": "r²SCAN", "starting_structure": "a calculated one from the Materials Cloud three-dimensional crystals database, as copied in the data set Massive Atomic Diversity"}, "values": {"mean_charges_e": {"Y": 1.75, "Pt": -2.22, "Si": -0.43}, "charges_of_unlike_sites_e": {"Y1": 1.63, "Y2": 1.79}, "mean_basin_volumes_Å3": {"Y": 15.3, "Pt": 27.9, "Si": 19.5}}, "ground_state": {"method": "r²SCAN", "program": "our DFT code", "energy_above_hull_meV_per_atom": 0, "magnetic_order": "none"}, "notes_on_the_results": {"notes": ["The remaining notes are on the crystal's structure and ground state.", "The crystal's relaxation began in space group P6_3/mmc with 24 atoms in the primitive cell, and ended within 0.03 Å of the higher symmetry of space group P6/mmm.", "Learned potentials relaxed some other structures of this formula and put them higher, and DFT didn't calculate them, so one may still be lower."]}, "run_times": {"this_property": ["Our DFT code, r²SCAN single point with Bader charges (12 atoms, 432 k-points): 24 s on 4 vCPUs (AMD EPYC)."]}}